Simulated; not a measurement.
{"formula": "Ag6VF12", "space_group": "R-3", "property": "band gap and magnetic moments under pressure", "method": {"name": "r²SCAN, from cells of slightly less and more volume with the shape and atoms relaxed, at 0 K", "program": "dft", "known_error": "In our tests of r²SCAN on nine mostly stiff crystals without moments, the gap's dE/d ln V was on average 1.0 eV from the measured one and its dE/dP 7 meV per GPa, though a soft crystal's error per GPa can be many times that, and those tests say nothing of a magnet's slopes."}, "notes": ["The remaining notes are on the crystal's structure and ground state.", "r²SCAN can choose the wrong magnetic order, or give one to a crystal that really has none."], "caution": "Some of these results are doubtful; see the notes after them.", "values": {"gap_slope_with_pressure_meV_per_GPa": 13.7, "gap_slope_with_log_volume_eV": -0.64, "least_direct_gap_slope_with_log_volume_eV": -0.67, "log_moment_slope_with_log_volume": -3.66, "hydrostatic_bulk_modulus_GPa": 46.6}, "structure": {"cell": {"a": 10.059, "c": 9.726}, "sites": [["Ag", "18f", 0.0363, 0.2471, 0.6485], ["V", "3a", 0, 0, 0], ["F", "18f", 0.0169, 0.2276, 0.3947], ["F", "18f", 0.0501, 0.1683, 0.8949]], "relaxed_in": "r²SCAN", "starting_structure": "a calculated one from the Alexandria database"}, "ground_state": {"method": "r²SCAN", "program": "dft", "energy_above_hull_meV_per_atom": 17, "band_gap_eV": 0.14, "magnetic_order": "antiferromagnetic"}, "notes_on_the_results": {"notes": ["With 1% less and more volume (steps of 0.01 in ln V), and the shape and atoms relaxed, in the same magnetic order, the pressure changes by +0.48 and −0.45 GPa, which is a bulk modulus of 46.6 GPa. Each 1% of volume changes a by 0.28% and c by 0.44%.", "The r²SCAN gap changes by +7 meV when squeezed and by −6 meV when stretched, so dE/d ln V is −0.64 eV and dE/dP is 13.7 meV per GPa.", "The least direct gap changes by +8 meV when squeezed and by −6 meV when stretched, so its dE/d ln V is −0.67 eV and its dE/dP is 14.5 meV per GPa.", "The integral of the spin density's size, which is 0.10 μB per atom, changes by +3.46% when squeezed and by −3.86% when stretched, so d ln m/d ln V is −3.66.", "A slope of under 1 eV in the volume is within the method's error, so even its sign is unsure.", "The remaining notes are on the crystal's structure and ground state.", "Without a U, the gap in r²SCAN of a compound with moments on an open d shell can be several times too narrow."]}, "run_times": {"this_property": ["r²SCAN relaxation in a fixed cell, 5 runs (38 atoms, 80 k-points, spin-polarised): from 25 s (1 step) to 78 s (6 steps) on 16 vCPUs (AMD EPYC), summing to 3.8 min.", "r²SCAN single point with band energies, 3 runs (38 atoms, 80 k-points, bands at 41 k-points, spin-polarised): 45 to 56 s each on 16 vCPUs (AMD EPYC), summing to 2.5 min.", "Together these used 1.7 vCPU-hours."]}}